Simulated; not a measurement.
{"formula": "Ca2YbAsCl3", "space_group": "P4/mmm", "property": "effective masses", "method": {"name": "r²SCAN+rVV10 without spin–orbit coupling or phonons, as the bare bands' conductivity masses, averaged over each edge's carriers at 300 K", "program": "The DFT code and BoltzTraP2 26.3.1"}, "notes": ["A carrier's mass is the harmonic mean over directions.", "The distance to the next band is the least at one k-point, among the states within 0.1 eV of the edge.", "Spin–orbit coupling on its heavy atoms can change the masses markedly.", "The remaining notes are on the crystal's structure and ground state.", "r²SCAN binds trivalent Yb too weakly, by about 0.6 eV for each Yb atom beyond its usual error, and divalent YbCl₂ by 0.4, in our tests against measurement.", "r²SCAN puts ytterbium's filled 4f states too high, so the real gap may be much wider than r²SCAN's.", "With spin–orbit coupling a gap in r²SCAN+rVV10 is usually too narrow, so it needn't be nearer the real one than the gap without."], "caution": "Some of these results are doubtful; see the notes after them.", "values": {"electron_mass_mₑ": 0.38, "electron_masses_by_direction_mₑ": {"in the ab plane": 0.55, "along c": 0.24}, "electron_density_of_states_mass_mₑ": 0.76, "effective_density_of_conduction_states_at_300_K_per_cm3": 1.7e+19, "conduction_bottom_at": "Γ", "distance_to_the_next_conduction_band_eV": 0.0, "hole_mass_mₑ": 16, "hole_masses_by_direction_mₑ": {"in the ab plane": 26, "along c": 8.8}, "hole_density_of_states_mass_mₑ": 14, "effective_density_of_valence_states_at_300_K_per_cm3": 1.3e+21, "valence_top_at": "Γ", "distance_to_the_next_valence_band_eV": 0.0}, "structure": {"cell": {"a": 5.691, "c": 5.688}, "sites": [["Ca", "2e", 0, 0.5, 0.5], ["Yb", "1a", 0, 0, 0], ["As", "1b", 0, 0, 0.5], ["Cl", "1d", 0.5, 0.5, 0.5], ["Cl", "2f", 0, 0.5, 0]], "relaxed_in": "r²SCAN+rVV10", "starting_structure": "a calculated one from the Open Quantum Materials Database"}, "ground_state": {"method": "r²SCAN+rVV10", "program": "dft", "energy_above_hull_meV_per_atom": 8, "magnetic_order": "none"}, "notes_on_the_results": {"notes": ["Two bands meet at the conduction bottom, to within 5 meV.", "The gap of these bands, 0.19 eV, is well under HSE06's, 1.80, so a light band's mass is probably too light.", "r²SCAN+rVV10 puts ytterbium's filled 4f states too high, so the holes here may be theirs where a real crystal's aren't.", "The remaining notes are on the crystal's structure and ground state.", "Spin–orbit coupling takes the ground state's density of states at the Fermi level from 0.00 to 1.55 per eV per atom."], "on_the_method": {"known_error": "We have no test on bands as narrow as its holes', whose masses depend strongly on the functional, and whose real carriers often hop as small polarons."}}, "run_times": {"this_property": ["r²SCAN+rVV10 single point with band energies, 2 runs (7 atoms, 128 k-points): 18 s (bands at 93 k-points) and 22 s (bands at 36 k-points) on 4 vCPUs (Intel Xeon).", "r²SCAN+rVV10 single point with band energies, 4 runs (7 atoms, 128 k-points): from 6 s (bands at 146 k-points) to 15 s (bands at 320 k-points) on 16 vCPUs (Intel Xeon), summing to 39 s.", "BoltzTraP2, band interpolation and Boltzmann transport (7 atoms, 10 bands, 406 irreducible k-points): 17 s on 4 vCPUs (AMD EPYC).", "Together these used 14 vCPU-minutes."]}}